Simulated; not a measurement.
{"fragment": "Mo(N(CH3)2)2", "formula": "MoC4H12N2", "face": "Mo₅Si₃(110)", "about": "Part of a network of reactions for the thermal atomic layer deposition of Mo5Si3 on itself. The slab was cut from the crystal at rev-vdW-DF2's lattice (a = 9.661, c = 4.905 Å), and is 6.8 Å thick, with its lowest 39% of atoms held and Si outermost. In rev-vdW-DF2 it had the lowest surface energy of 18 endings of 3 low-index faces that aren't polar, each in its smallest cell, at chemical potentials midway between those of the film's equilibria with its two neighbouring solids. In rev-vdW-DF2's tests of this slab with Cl, CO and an adatom, a finer k-mesh than the energies' moved an energy of adsorption by up to 0.01 eV (0.7%), a wider cell (where the site was the same) by 0.010 eV (0.5%), and more held layers by 0.11 eV (5.8%), where the percentages are of those energies' mean size.", "method": "Plane-wave PAW DFT. rev-vdW-DF2 made the structures and vibrations, from starts that learned potentials proposed, and r²SCAN+rVV10, optB88-vdW and RPBE are single points on those structures. optB88-vdW is close kin to rev-vdW-DF2, so their agreement shows little, and RPBE has no dispersion, so it binds large fragments too weakly. A star marks what is adsorbed. Each fragment is alone in its cell on a clean face, where a film that grows is crowded and rough. Energies are electronic, with no zero-point energy unless they say so. The slab is Mo30Si24, with its lowest 21 atoms held, in a cell of 1.01 nm² by 25 Å, with a dipole correction. Its k-mesh is 2×2 shifted for structures and 3×3 for energies, which are extrapolated from a Gaussian smearing of 0.2 eV. Each energy had a search for lower electronic states. rev-vdW-DF2's also tested for a magnet, and the other methods have spin only where it found one. Free molecules and solids were relaxed in rev-vdW-DF2 too, in cells and meshes of their own, and each method has one cutoff for them and the slab. Atoms count as bonded within 1.22 times the sum of their covalent radii plus 0.1 Å, and hollows of different stacking aren't told apart. Wavenumbers are with the slab held still, so by the reduced mass the stretch of a bond to one of its atoms is too low, by up to about half where that atom is much the lighter.", "search": "The learned potential PET-MAD relaxed 112 starts, which were made by docking it at random sites. It then tried 96 changes to the lowest. Another learned potential relaxed 144 more starts. DFT relaxed 5 of the proposed structures.", "known_errors": ["Against 9 binding energies of H, O and small molecules on Ru, Rh and Ir, derived from measurements, the mean absolute error was 0.33 eV (29% of the mean size) in rev-vdW-DF2, 0.49 (43%) in r²SCAN+rVV10, 0.33 (29%) in optB88-vdW and 0.29 (25%) in RPBE. In rev-vdW-DF2, all of them were too strong. RPBE's error is mostly that of NH₃ and two alkanes, which it binds too weakly or not at all. In rev-vdW-DF2, 7 differences between them of over 0.2 eV (0.61 on average) were 25% off, and 100% had the right sign. So rev-vdW-DF2 missed our pass mark (0.2 eV and 25%, with differences under 50% off and 85% right in sign). Trends between faces are barely tested. No measured case had a halogen, a precursor or a large ligand, or was on Mo or a compound.", "In all 26 whole reactions that were checked against tabulated enthalpies (of metal halides, carbonyls and RuO₄), all four methods put the way from the gaseous precursor to the film too far uphill, by a mean 1.6 to 1.9 eV a molecule (47% to 57% of the mean size). Their spread doesn't show this error, and how it's shared among the steps is unknown.", "A random 75 early fragments were searched again, about three times as hard and from another seed. In rev-vdW-DF2 that found a state over 0.1 eV lower (3% of a mean formation energy) in 6 of them, by at most 0.8 eV. The larger ones among them had had about 50 to 65 starts on PET-MAD, where later ones have 112."], "first_starts_that_became_something_else_on_PET-MAD": {"Mo(N(CH3)2)* + N(CH3)2*": 4}, "formation_energy_eV": {"reaction": "Mo(solid) + 4 CH4(g) + 2 NH3(g) → Mo(N(CH3)2)2* + 5 H2(g)", "rev-vdW-DF2": 2.81, "r²SCAN+rVV10": 3.17, "optB88-vdW": 2.68, "RPBE": 4.98, "range": "2.30 eV, 67% of their mean size (0.49 eV without RPBE)", "signs": "agree"}, "in_rev-vdW-DF2": {"bonded": "Mo to 3 Mo and 3 Si; H to 1 Mo; N to 1 Mo", "bonds_to_the_slab_Å": {"Mo1–Si(s)": [2.44, 2.5, 2.51], "Mo1–Mo(s)": [3.04, 3.12, 3.16], "H12–Mo(s)": [2.07], "N15–Mo(s)": [2.24]}, "own_bonds_Å": {"Mo1–N6": 1.95, "C2–N6": 1.46, "N6–C7": 1.46, "Mo1–N15": 2.17, "C11–N15": 1.46, "N15–C16": 1.48}, "bader_charge_e": 0.02, "bader_charges_e": {"Mo1": 0.85, "C2": 0.33, "N6": -1.05, "C7": 0.33, "C11": 0.26, "N15": -1.07, "C16": 0.29}, "work_function_eV": {"clean": 4.92, "with_it": 3.64}, "d_band_centre_of_the_bonded_atoms_when_clean_eV": -0.34, "largest_move_of_a_slab_atom_Å": 0.17, "wavenumbers_cm-1": "37 58 66 105 126 142 159 180 187 208 212 235 279 287 304 317 344 374 458 508 544 902 930 986 1021 1043 1062 1078 1097 1111 1135 1160 1222 1315 1376 1377 1394 1400 1411 1421 1422 1426 1431 1442 1505 2625 2856 2873 2878 2881 2908 2923 2926 2929 2997 3001 3023", "poses_and_their_eV_above_it_on_the_structures_mesh": [["Mo to 3 Mo and 3 Si; H to 1 Mo; N to 1 Mo", 0.0], ["Mo to 3 Mo and 3 Si; N to 1 Mo; H to 1 Mo", 0.0], ["Mo to 3 Mo and 3 Si; H to 1 Mo; N to 1 Mo; N to 2 Mo", 0.02], ["Mo to 3 Mo and 3 Si; N to 1 Si", 0.21], ["Mo to 3 Mo and 3 Si; N to 1 Mo (×2); H to 1 Mo (×2)", 0.38]], "structure_Å": "Mo1 0.00 0.00 0.94; C2 1.35 -0.41 3.56; H3 1.62 0.62 3.31; H4 2.27 -1.01 3.60; H5 0.89 -0.42 4.57; N6 0.43 -0.97 2.58; C7 -0.01 -2.31 2.91; H8 0.86 -3.00 2.94; H9 -0.49 -2.33 3.91; H10 -0.71 -2.69 2.16; C11 -2.99 -0.02 1.61; H12 -2.98 -0.89 0.89; H13 -2.85 -0.54 2.58; H14 -3.98 0.48 1.63; N15 -1.92 0.93 1.31; C16 -1.94 1.90 2.43; H17 -1.84 1.35 3.39; H18 -1.11 2.61 2.36; H19 -2.89 2.46 2.44; Mo(s) 0.63 0.69 -2.04; Si(s) -1.00 -1.15 -0.97; Mo(s) 1.67 -1.83 -1.03; Mo(s) -1.92 1.52 -0.85; Si(s) 2.25 0.61 0.05; Si(s) 0.51 2.30 0.06; Mo(s) -3.80 -0.47 -0.96"}, "run_times": ["a search for a fragment's poses with the learned potential PET-MAD (73 atoms): 565 s on 16 vCPUs (Intel Xeon).", "relaxations with a learned potential, and not DFT (73 atoms): 21 s on one shared H100.", "rev-vdW-DF2 relaxation of a slab, 6 runs (54 to 73 atoms): 20 to 466 s each on 16 vCPUs (AMD EPYC, Intel Xeon).", "rev-vdW-DF2 single point on a slab, with a search for lower electronic states, 4 runs (54 to 73 atoms): 17 to 407 s each on 16 vCPUs (AMD EPYC, Intel Xeon).", "r²SCAN+rVV10 single point on a slab, with a search for lower electronic states, 2 runs (54 to 73 atoms): 51 to 183 s each on 16 vCPUs (AMD EPYC, Intel Xeon).", "optB88-vdW single point on a slab, with a search for lower electronic states, 2 runs (54 to 73 atoms): 41 to 50 s each on 16 vCPUs (AMD EPYC, Intel Xeon).", "RPBE single point on a slab, with a search for lower electronic states, 2 runs (54 to 73 atoms): 41 to 50 s each on 16 vCPUs (Intel Xeon).", "rev-vdW-DF2 force constants of an adsorbate by finite differences in the DFT code, 4 runs (73 atoms): 306 to 737 s each on 16 vCPUs (AMD EPYC, Intel Xeon)."]}